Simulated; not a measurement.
{"formula": "KZrVF7", "space_group": "Pnna", "property": "orbital make-up of the electronic states", "method": {"name": "r²SCAN+U (U = 1 eV on V), with Löwdin's projections of the states", "program": "our DFT code", "known_error": "In our tests on eleven compounds of Cr to Ni, VASP's U, which acts on other orbitals than our DFT code's, gave the d states 1 to 9 points more of the valence edge, in one made the lowest empty state another band's, and moved the d states' centre up by up to 0.4 eV and the anion's p down by up to 0.6 in the five where those were compared, while another choice of orbitals often changes a share by 10 to 60% of itself."}, "notes": ["Our DFT code projects the states on free atoms' orbitals, made orthogonal by Löwdin's method, and our own script averages over energy, so counts and shares are approximate.", "A shell's centre is the mean energy of the middle 80% of its filled states, over all its element's atoms, and its marks are the means around their 10% and 90% points. Its count includes its share of the bonds, so a formally empty shell has one too.", "What a shell has below the lowest energy that is counted, as in the 2s bands of N, O and F, is left out, so its count can be short.", "Energies are from the valence-band top, and states are counted down to −12 eV, or −17 for K 3p. A shell may have gaps between its marks, so its centre is a mean and needn't be a level. Weight in a distant band can pull a mark far out, and the centre too.", "The U lowers the filled states of the shell that it acts on and raises the empty ones, so these figures depend on its size.", "The shares of the highest filled and the lowest empty state are means over any states that are degenerate with them. Those within 0.3 eV can differ, since a flatter band nearby can outweigh that state.", "The rest of the states lies in shells that aren't named, such as most elements' outer s, or in no orbital, as between the atoms. Most metals' empty p shells aren't projected on, so their neighbours' counts and shares take in part of that weight.", "The remaining notes are on the crystal's structure and ground state.", "In our tests on five chlorides and bromides, the gap in r²SCAN with a U was up to 1.5 eV too narrow. We have tested no fluoride, whose gap may be several eV too narrow.", "r²SCAN+U can choose the wrong magnetic order, or give one to a crystal that really has none."], "caution": "The crystal's structure or ground state is in some doubt; see the notes after the results.", "structure": {"cell": {"a": 11.156, "b": 7.847, "c": 6.413}, "sites": [["K", "4c", 0.25, 0, 0.2291], ["Zr", "4d", 0.594, 0.25, 0.25], ["V", "4d", 0.9028, 0.25, 0.25], ["F", "4d", 0.4149, 0.25, 0.25], ["F", "8e", 0.0444, 0.1846, 0.446], ["F", "8e", 0.1042, 0.0035, 0.8478], ["F", "8e", 0.251, 0.2049, 0.5689]], "relaxed_in": "r²SCAN+U (U = 1 eV on V)", "starting_structure": "a measured one from the Crystallography Open Database"}, "values": {"filled_shells": {"K 3p": {"electrons_per_atom": 6.0, "centre_eV": -13.73, "lower_mark_eV": -13.8, "upper_mark_eV": -13.6}, "Zr 4d": {"electrons_per_atom": 1.5, "centre_eV": -7.32, "lower_mark_eV": -8.2, "upper_mark_eV": -6.0}, "V 3d": {"electrons_per_atom": 3.4, "centre_eV": -0.64, "lower_mark_eV": -6.6, "upper_mark_eV": 0.0}, "F 2p": {"electrons_per_atom": 5.6, "centre_eV": -6.23, "lower_mark_eV": -7.6, "upper_mark_eV": -5.0}}, "shares_within_0.3_eV_of_the_valence_band_top_percent": {"V 3d": 92, "F 2p": 6, "Zr 4d": 1, "the rest": 1}, "shares_within_0.3_eV_of_the_conduction_band_bottom_percent": {"Zr 4d": 82, "F 2p": 13, "V 3d": 2, "the rest": 3}, "shares_of_the_highest_filled_state_percent": {"V 3d": 91, "F 2p": 7, "the rest": 2}, "shares_of_the_lowest_empty_state_percent": {"Zr 4d": 77, "F 2p": 12, "V 3d": 8, "the rest": 3}, "other_spins_edge_below_the_valence_band_top_eV": 4.36, "other_spins_edge_above_the_conduction_band_bottom_eV": 0.05, "top_and_bottom_have_opposite_spins": false}, "ground_state": {"method": "r²SCAN+U", "program": "our DFT code", "energy_above_hull_meV_per_atom": 7, "magnetic_order": "ferromagnetic", "kind_of_order_is_decided_in_this_method": false}, "notes_on_the_results": {"notes": ["The highest energy at which K 3p holds most of the states is −13.60 eV, and the next band begins 5.00 eV above that.", "The remaining notes are on the crystal's structure and ground state.", "The magnetic order is undecided, since the lowest states are too close to rank with confidence."]}, "run_times": {"this_property": ["Our DFT code, r²SCAN+U single point with density of states (40 atoms, 48 k-points, 315-point k-mesh for the density of states, spin-polarised): 3.1 min on 16 vCPUs (AMD EPYC)."]}}